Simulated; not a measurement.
{"formula": "NiO", "space_group": "Fm-3m", "property": "sound speeds, the Debye temperature, and rough estimates of the thermal conductivity", "method": {"name": "Christoffel's equation for sound, starting from the crystal as relaxed in r²SCAN+rVV10", "program": "dft", "run_in": "r²SCAN+rVV10", "by_quantity": ["Debye temperature, longitudinal speed of sound, transverse speed of sound: r²SCAN+rVV10, from the elastic constants"], "in_general": "The elastic constants, from strained cells in the ground state's own method, give the speeds and the Debye temperature. Cahill's model gives the conductivity of a glass, and Slack's formula a rough one for the crystal, with no scattering calculated and the anharmonicity guessed from Poisson's ratio. In our test on 51 measured crystals, with r²SCAN's elastic constants, Slack's was typically off by a factor of 2.6, either way. The ground state's own program gives the stresses. Our own scripts fit the elastic constants to them, and apply the published formulas."}, "values": {"longitudinal_sound_speed_of_a_polycrystal_in_km/s": 7.21, "shear_sound_speed_of_a_polycrystal_in_km/s": 3.84, "Debye_mean_of_the_sound_speeds_in_km/s": 4.26, "highest_sound_speed_in_any_direction_in_km/s": 7.77, "lowest_sound_speed_in_any_direction_in_km/s": 3.41, "acoustic_impedance_of_a_polycrystal_in_MRayl": 50.1, "Debye_temperature_from_the_elastic_constants_in_K": 612, "least_lattice_thermal_conductivity_at_300_K_by_Cahill's_model_in_W/(m_K)": 1.47, "lattice_thermal_conductivity_at_300_K_by_Slack's_formula_in_W/(m_K)": 36.4}, "structure": {"cell": {"a": 4.15}, "sites": [["Ni", "4a", 0, 0, 0], ["O", "4b", 0.5, 0.5, 0.5]], "relaxed_in": "r²SCAN+rVV10", "starting_structure": "a measured one from the Crystallography Open Database"}, "notes_on_the_results": {"notes": ["Sound, from the elastic constants by the DFT code's r²SCAN+rVV10: in a polycrystal 7.21 km/s lengthwise and 3.84 in shear, from a bulk modulus of 224 GPa, a shear modulus of 103 GPa and a density of 6.94 g/cm³. Its acoustic impedance is 50.1 MRayl.", "The three waves' speeds in km/s are 7.77, 3.41 and 3.41 along a. Over all directions they range from 3.41 to 7.77.", "Debye temperature: 612 K, from a mean speed of 4.26 km/s, which is over the single crystal's directions and weights the slowest waves most.", "Cahill's model gives 1.47 W/(m K) at 300 K for the conductivity that its lattice would have as a glass, which is roughly the least that it could have.", "Slack's formula gives 36 W/(m K) at 300 K, for 2 atoms in the primitive cell and a Grüneisen parameter of 1.78, which is only guessed from Poisson's ratio, 0.30. No scattering of phonons was calculated."]}, "run_times": {"this_calculation": ["r²SCAN+rVV10 relaxation in a fixed cell for the elastic constants, 4 runs (4 atoms, 500 k-points, spin-polarised, 1 step): 6 to 10 s each on 16 vCPUs (Intel Xeon), summing to 32 s.", "r²SCAN+rVV10 relaxation in a fixed cell for the elastic constants (4 atoms, 500 k-points, spin-polarised, 1 step): 36 s on 4 vCPUs (Intel Xeon).", "Together these used 11 vCPU-minutes."]}}